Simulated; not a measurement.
{"formula": "C24H12B2N4S4", "space_group": "P-1", "property": "orbital make-up of the electronic states", "method": {"name": "r²SCAN+rVV10, with Löwdin's projections of the states", "program": "our DFT code", "known_error": "In our tests on 61 crystals, our DFT code and VASP agreed within 0.05 eV on a centre and 1 point on a share nine times in ten, but another choice of orbitals often changes a share by 10 to 60% of itself, and typically moves a centre by 0.1 eV, or by 0.3 for an early metal's d and 0.7 for a metal's p."}, "notes": ["Our DFT code projects the states on free atoms' orbitals, made orthogonal by Löwdin's method, and our own script averages over energy, so counts and shares are approximate.", "A shell's centre is the mean energy of the middle 80% of its filled states, over all its element's atoms, and its marks are the means around their 10% and 90% points. Its count includes its share of the bonds, so a formally empty shell has one too.", "What a shell has below the lowest energy that is counted, as in the 2s bands of N, O and F, is left out, so its count can be short.", "Energies are from the valence-band top, and states are counted down to −12 eV. A shell may have gaps between its marks, so its centre is a mean and needn't be a level. Weight in a distant band can pull a mark far out, and the centre too.", "The shares of the highest filled and the lowest empty state are means over any states that are degenerate with them. Those within 0.3 eV can differ, since a flatter band nearby can outweigh that state.", "The rest of the states lies in shells that aren't named, such as most elements' outer s, or in no orbital, as between the atoms."], "caution": "The crystal's structure or ground state is in some doubt; see the notes after the results.", "values": {"filled_shells": {"C 2p": {"electrons_per_atom": 2.7, "centre_eV": -5.1, "lower_mark_eV": -9.9, "upper_mark_eV": -1.4}, "H 1s": {"electrons_per_atom": 0.7, "centre_eV": -5.87, "lower_mark_eV": -9.7, "upper_mark_eV": -3.1}, "B 2p": {"electrons_per_atom": 2.0, "centre_eV": -3.28, "lower_mark_eV": -7.4, "upper_mark_eV": -0.9}, "N 2p": {"electrons_per_atom": 3.4, "centre_eV": -3.95, "lower_mark_eV": -5.0, "upper_mark_eV": -2.5}, "S 3p": {"electrons_per_atom": 4.0, "centre_eV": -3.07, "lower_mark_eV": -6.7, "upper_mark_eV": -0.7}}, "shares_within_0.3_eV_of_the_valence_band_top_percent": {"C 2p": 64, "S 3p": 29, "B 2p": 6, "N 2p": 1, "the rest": 1}, "shares_within_0.3_eV_of_the_conduction_band_bottom_percent": {"C 2p": 70, "N 2p": 28, "S 3p": 1, "the rest": 1}, "shares_of_the_highest_filled_state_percent": {"C 2p": 65, "S 3p": 25, "B 2p": 8, "N 2p": 1, "the rest": 1}, "shares_of_the_lowest_empty_state_percent": {"C 2p": 69, "N 2p": 29, "the rest": 1}}, "structure": {"cell": {"a": 7.754, "b": 7.713, "c": 9.538, "alpha": 74.34, "beta": 87.52, "gamma": 84.18}, "sites": [["C", "2i", 0.028, 0.1257, 0.1548], ["C", "2i", 0.0671, 0.9402, 0.2021], ["C", "2i", 0.0634, 0.1759, 0.7837], ["C", "2i", 0.1025, 0.3288, 0.4215], ["C", "2i", 0.1425, 0.8042, 0.8799], ["C", "2i", 0.2336, 0.1081, 0.8169], ["C", "2i", 0.2731, 0.9212, 0.8665], ["C", "2i", 0.2854, 0.3231, 0.4156], ["C", "2i", 0.3189, 0.9924, 0.511], ["C", "2i", 0.3567, 0.4905, 0.3617], ["C", "2i", 0.3917, 0.1621, 0.4578], ["C", "2i", 0.4232, 0.8365, 0.5516], ["H", "2i", 0.0323, 0.321, 0.7472], ["H", "2i", 0.1289, 0.2164, 0.1425], ["H", "2i", 0.1999, 0.8853, 0.227], ["H", "2i", 0.1794, 0.9895, 0.5196], ["H", "2i", 0.3353, 0.1979, 0.8051], ["H", "2i", 0.3661, 0.7096, 0.5921], ["B", "2i", 0.4297, 0.5895, 0.9673], ["N", "2i", 0.0475, 0.6644, 0.5749], ["N", "2i", 0.419, 0.6253, 0.3167], ["S", "2i", 0.2054, 0.5727, 0.9424], ["S", "2i", 0.4819, 0.8202, 0.9149]], "relaxed_in": "r²SCAN+rVV10", "starting_structure": "a measured one from the Crystallography Open Database"}, "ground_state": {"method": "r²SCAN+rVV10", "program": "our DFT code", "energy_above_hull_meV_per_atom": 362, "magnetic_order": "none"}, "notes_on_the_results": {"notes": ["The remaining notes are on the crystal's structure and ground state.", "Its volume ends 5% smaller than in the measured structure from which it began. The calculation leaves out thermal and zero-point expansion.", "In our tests on crystals of molecules, so narrow a gap in r²SCAN+rVV10 was typically 25 to 40% narrower than HSE06's, which may itself be too narrow."]}, "run_times": {"this_property": ["Our DFT code, r²SCAN+rVV10 single point with density of states (46 atoms, 4×4×4 k-mesh, 384-point k-mesh for the density of states): 3.6 min on 16 vCPUs (Intel Xeon)."]}}